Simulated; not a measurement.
{"formula": "RhPTe", "space_group": "Pbca", "property": "Bader charges", "method": {"name": "r²SCAN, with Bader's analysis of the density", "program": "our DFT code", "known_error": "In our tests on over 100 crystals, our DFT code's and VASP's mean charges of an element differed by 0.01 e in the median, and by about 0.3 e at most, in perchlorates, where our DFT code's match a calculation with all the electrons."}, "notes": ["A Bader charge is not an oxidation state: in a salt it's usually smaller, and in an alloy it also counts how the atoms share the space.", "Our own script averages the atoms' charges, and gives any maximum of the density on a bond between two like atoms of a non-metal or metalloid to those atoms.", "The values leave out spin–orbit coupling."], "caution": "The crystal's structure or ground state is in some doubt; see the notes after the results.", "structure": {"cell": {"a": 6.067, "b": 6.173, "c": 12.196}, "sites": [["Rh", "8c", 0.0211, 0.1771, 0.1145], ["P", "8c", 0.1272, 0.6769, 0.5632], ["Te", "8c", 0.1165, 0.0725, 0.3258]], "relaxed_in": "r²SCAN", "starting_structure": "a calculated one from the Alexandria database"}, "values": {"mean_charges_e": {"Rh": -0.07, "P": -0.06, "Te": 0.13}, "mean_basin_volumes_Å3": {"Rh": 16.5, "P": 16.8, "Te": 23.8}}, "ground_state": {"method": "r²SCAN", "program": "our DFT code", "energy_above_hull_meV_per_atom": 0, "magnetic_order": "none"}, "notes_on_the_results": {"notes": ["The remaining notes are on the crystal's structure and ground state.", "Learned potentials relaxed some other structures of this formula and put them higher, and DFT didn't calculate them, so one may still be lower.", "Without spin–orbit coupling, a narrow gap in r²SCAN of a compound of Sb, Te, Hg or Tl can be too wide as well as too narrow."]}, "run_times": {"this_property": ["Our DFT code, r²SCAN single point with Bader charges (24 atoms, 100 k-points): 25 s on 16 vCPUs (AMD EPYC)."]}}